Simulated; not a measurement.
{"formula": "RbI", "space_group": "Fm-3m", "property": "an insulator's optical gap, which is its quasiparticle gap less the exciton's binding", "method": {"name": "G₀W₀ with the Bethe–Salpeter equation, starting from the crystal as relaxed in r²SCAN+rVV10", "program": "dft", "as_run": ["Optical gap by G₀W₀ and the Bethe–Salpeter equation, in the DFT code, from r²SCAN's states on its structure from r²SCAN+rVV10. Spin–orbit coupling, phonons and the ions' screening are left out."], "by_quantity": ["optical gap: G₀W₀ and the Bethe–Salpeter equation, for the lowest exciton, which may be dark or indirect"], "in_general": "The lowest singlet exciton's binding energy is taken off G₀W₀'s gap from r²SCAN, which copper can make 1 eV too low. Spin–orbit coupling, phonons and the ions' screening are left out. The result missed 45 measured optical gaps above 3 eV by 0.4 eV on average, against HSE06's 0.8. It was 0.3 eV too high in d⁰ and f⁰ oxides under 5 eV, probably partly because our basis is incomplete, and averaged 0.3 too low above 5 eV. The DFT code calculates the quasiparticle levels and solves the equation. Our own scripts extrapolate both in k-points and basis, subtract the binding from the gap, and use the Wannier–Mott formula for an exciton that is too wide.", "caveats": ["No parameter was fitted to measurement, but r²SCAN is G₀W₀'s usual start here because it came nearest to measured gaps in tests, which may have included this crystal."]}, "notes": ["Optical gap by G₀W₀ and the Bethe–Salpeter equation, in the DFT code, from r²SCAN's states on its structure from r²SCAN+rVV10. Spin–orbit coupling, phonons and the ions' screening are left out."], "structure": {"cell": {"a": 7.303}, "sites": [["Rb", "4a", 0, 0, 0], ["I", "4b", 0.5, 0.5, 0.5]], "relaxed_in": "r²SCAN+rVV10", "starting_structure": "a measured one from the Crystallography Open Database"}, "values": {"optical_gap_by_G₀W₀_and_the_Bethe–Salpeter_equation_in_eV": 5.81, "energy_of_the_lowest_direct_exciton_by_G₀W₀_and_the_Bethe–Salpeter_equation_in_eV": 5.81, "excess_of_the_least_direct_gap_over_the_band_gap_by_G₀W₀_before_the_exciton_in_eV": 0, "binding_energy_of_the_exciton_that_the_optical_gap_counts_in_eV": 0.7, "band_gap_by_G₀W₀_before_the_exciton_in_eV": 6.51, "is_found_to_have_a_dark_or_weak_lowest_exciton_with_no_bright_line_within_0.4_eV_(counted_as_no_if_its_brightness_isn't_calculated)": false}, "notes_on_the_results": {"notes": ["Band gap by G₀W₀: 6.51 eV, direct, at Γ.", "On r²SCAN's bands, all moved by one shift, the equation binds the lowest singlet exciton by 0.75 eV below the least direct gap, with an electronic permittivity of 2.41 in the random-phase approximation, after numerical corrections to the 0.77 and 0.74 eV that meshes of 216 and 512 k-points give. On G₀W₀'s own levels, by a run on a coarse mesh, that becomes 0.70 eV.", "The lowest singlet (3 states alike) is bright.", "Optical gap: 5.81 eV, with a numerical error of about 0.06 eV.", "Spin–orbit coupling narrows r²SCAN's gap by 0.31 eV, which isn't included."], "on_the_method": {"uncertainty_of_the_calculation": {"optical gap": "0.06 eV"}}}, "run_times": {"this_calculation": ["G₀W₀@r²SCAN quasiparticle energies with their ground state, 6 runs (2 atoms): from 5 s (3×3×3 k-mesh, 234 bands, 100 eV screening cutoff) to 6.0 min (2×2×2 k-mesh, 1,782 bands, 400 eV screening cutoff) on 4 vCPUs (Intel Xeon), summing to 8.8 min.", "r²SCAN+rVV10 single point with band energies (2 atoms, 5×5×5 k-mesh, bands at 3 k-points): 3 s on 4 vCPUs (Intel Xeon).", "r²SCAN single point, 2 runs (2 atoms): 4 s (5×5×5 k-mesh) and 4 s (7×7×7 k-mesh) on 4 vCPUs (Intel Xeon).", "r²SCAN single point with band energies, 4 runs (2 atoms): from 3 s (5×5×5 k-mesh, bands at 2 k-points) to 7 s (7×7×7 k-mesh, bands at 10 k-points) on 4 vCPUs (Intel Xeon), summing to 18 s.", "r²SCAN DFPT permittivity and Born charges with their ground state (2 atoms, 5×5×5 k-mesh, 6×6×6 k-mesh for the field's response in a reduced basis, 10×10×10 k-mesh for the sum of the electric susceptibility): 31 s on 4 vCPUs (Intel Xeon).", "BSE@r²SCAN singlet and triplet excitons with their ground state and RPA screening, 5 runs (2 atoms): from 2 s (4×4×4 k-mesh, 3 valence and 4 conduction bands, 78 empty bands in the screening, 50 eV screening cutoff) to 2.3 min (8×8×8 k-mesh, 3 valence and 4 conduction bands, 78 empty bands in the screening, 50 eV screening cutoff) on 16 vCPUs, summing to 2.6 min.", "BSE@G₀W₀@r²SCAN singlet exciton with its quasiparticle energies and ground state (2 atoms, 6×6×6 k-mesh, 3 valence and 4 conduction bands, 221 empty bands in the screening, 100 eV screening cutoff): 58 s on 16 vCPUs (Intel Xeon).", "r²SCAN+SOC single point with band energies (2 atoms, 5×5×5 k-mesh, with a search for the band edges over many further k-points): 7 s on 4 vCPUs (Intel Xeon).", "Together these used 96 vCPU-minutes."]}}